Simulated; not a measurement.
{"material": "amorphous SiO₂/largely crystalline HfO₂ with an oxide layer of 75% Mo and 25% Pb", "family": "dipole layers between amorphous silica and largely crystalline hafnia", "design": {"dopant": "Mo", "codopant": "Pb", "share": 25}, "added_cations_1e14_per_cm2": {"Mo": 5.44, "Pb": 1.81}, "method": "Learned potentials made this structure. NEP89 quenched the two films, and PET-MAD relaxed them, and then, with every mass set to 25 u, melted the middle of the stack at 5000 K, held it at 3200 K for 4.5 ps, cooled it to 1400 K in 9 ps and then to 100 K, and relaxed it. r²SCAN at 500 eV (PAW, Γ point, dipole correction) then relaxed it for up to 12 steps, towards 0.12 eV/Å. Atoms tagged 0 stayed where the potentials put them, and those tagged 2 moved as one body. The undoped stacks' and crystalline oxides' values were calculated beforehand in the DFT code, with the same PAW files. A threshold shift is the vacuum step of a blank, which is the same stack with a layer of HfO₂, less this stack's.", "check_against_measurements": "This method missed its check: for six elements, differences between mean shifts were 0.32 V off, where 0.25 was allowed and predicting no change gives 0.44. That supports a large change's direction, and not its size. The other quantities are unchecked. No measured shift was compared for Mo. No measured shift was compared for Pb.", "limits": "There is no silicon channel, gate metal or fixed charge, and the layer was put at the interface by hand. The potentials have no explicit long-range electrostatics. PET-MAD's energies favour large dipoles more than r²SCAN's do, so it probably exaggerates differences between layers. The slab's free faces can set its gap. The melt's height is fixed by an assumed volume for each oxide, which the added thickness mostly repeats.", "note": "This is one small glass. Its step scatters from glass to glass by 0.6 to 1.2 V, depending on the layer, so only the mean of many is a prediction. A state's shares are as the DFT code divides it among the atoms, and another division would give other shares.", "zero_of_the_shifts": "The blank only adds HfO₂ to HfO₂, which should shift nothing, yet its vacuum step lies 0.26 ± 0.05 V from that of the stack with no layer, for an unknown cause. So the zero of these shifts is unsure by about that much, and those from the blank were mostly more negative than the measured ones.", "threshold_shift_of_all_cells_V": {"mean": -0.467, "standard_error": 0.072, "cells": 124, "mean_from_the_stack_with_no_layer": -0.209}, "r2SCAN": {"vacuum_step_hafnia_less_silica_eV": -1.672, "slab_gap_eV": 1.748, "highest_filled_state_shares": {"O": 0.76, "Si": 0.04, "Hf": 0.0, "Mo": 0.0, "Pb": 0.2}, "lowest_empty_state_shares": {"O": 0.37, "Si": 0.0, "Hf": 0.03, "Mo": 0.59, "Pb": 0.01}, "threshold_shift_V": 0.249, "largest_force_left_eV_per_angstrom": 0.101, "dopants": {"Mo": {"effective_coordination_number": 3.9, "oxygen_bond_angstrom": 1.793, "share_of_its_oxygens_on_Si": 0.19, "share_of_its_oxygens_on_Hf": 0.46}, "Pb": {"effective_coordination_number": 3.24, "oxygen_bond_angstrom": 2.313, "share_of_its_oxygens_on_Si": 0.43, "share_of_its_oxygens_on_Hf": 0.57}}, "Si_O_Si_bridges": 44, "oxygens_on_one_Si": 8, "O_O_bonds": 0}, "structure_from_the_learned_potentials": {"cell_angstrom": [10.5, 10.5, 31.0], "elements": "O O Si O O O O O O Si Si O Si Si Si O O O Si O O O Si O O O Si Si O O Si O O O Si O Si O O Si O O O O O Si O Si O Si Si O O Si Si Si O O O O O Si O O O O Si Si O O O O Hf Hf O Hf O O Hf O Hf O O Hf Hf O Hf O Hf O O O O O O Hf O O O O O Hf O Hf O O Hf Hf O O Hf O O O O O O O O O Hf O O O O Hf O O Hf Hf Hf O O Hf O Hf Hf O O O O O Hf O O O O Mo Pb O Pb Mo Mo O O O O O O O O O O O Mo Mo Mo O O O O O", "tags": "1000010001111101010001000001111010010001110111011001110010010001001010101112121211112221212222111111221111212121222121221211221211112222222211221111111111111111111111111111", "positions_angstrom": [[5.266, 4.14, 10.426], [2.27, 1.735, 8.669], [4.449, 5.534, 6.472], [8.019, 7.15, 5.479], [8.524, 3.012, 6.703], [0.427, 6.036, 11.19], [5.318, 6.712, 5.731], [0.569, 9.319, 8.919], [6.514, 10.289, 7.969], [2.945, 0.813, 9.866], [3.146, 7.856, 11.909], [5.9, 8.426, 9.986], [0.213, 4.875, 12.37], [1.626, 10.305, 12.595], [6.81, 8.898, 8.787], [1.668, 2.49, 19.0], [5.598, 1.404, 6.106], [8.34, 9.046, 9.41], [6.651, 0.181, 6.371], [6.735, 7.722, 7.677], [9.37, 0.597, 8.123], [5.849, 4.52, 16.894], [8.494, 4.187, 7.816], [1.124, 5.967, 8.594], [9.398, 8.479, 7.17], [2.342, 7.92, 7.448], [1.857, 1.486, 7.081], [9.034, 3.491, 10.473], [4.189, 1.657, 10.504], [3.502, 6.394, 12.576], [7.347, 1.316, 11.809], [7.057, 4.287, 8.516], [10.087, 0.209, 15.189], [2.818, 5.676, 6.377], [5.484, 4.293, 8.861], [1.637, 4.623, 13.087], [4.62, 2.615, 6.604], [8.17, 0.663, 5.934], [8.886, 5.684, 7.4], [5.973, 8.901, 11.565], [2.033, 8.723, 12.697], [6.802, 7.863, 12.426], [1.88, 10.378, 6.849], [4.392, 8.883, 11.931], [10.264, 3.523, 11.595], [1.673, 6.1, 10.12], [4.791, 5.529, 8.067], [2.991, 4.876, 12.224], [8.526, 6.816, 15.599], [1.972, 9.331, 8.083], [1.638, 6.504, 7.128], [8.265, 2.034, 10.661], [2.201, 0.598, 13.925], [9.772, 6.846, 14.569], [9.27, 1.555, 6.799], [6.573, 7.714, 6.057], [2.515, 7.461, 10.43], [0.367, 1.914, 6.522], [4.869, 4.063, 5.872], [6.136, 2.32, 12.163], [4.868, 2.918, 8.206], [9.285, 6.987, 6.517], [3.149, 9.836, 9.075], [9.748, 5.596, 13.483], [9.59, 3.572, 8.844], [6.321, 9.27, 5.584], [4.858, 2.871, 11.37], [9.541, 9.507, 8.426], [2.082, 0.485, 11.194], [3.066, 2.214, 6.284], [2.604, 4.864, 10.617], [0.346, 6.641, 6.126], [3.169, 1.616, 20.04], [10.342, 1.308, 19.9], [9.72, 1.651, 17.991], [3.105, 0.666, 23.984], [4.731, 0.226, 19.895], [8.355, 9.758, 23.505], [7.335, 8.278, 16.287], [6.603, 7.353, 25.518], [1.5, 9.414, 21.433], [0.318, 4.568, 17.163], [10.131, 10.403, 21.665], [5.02, 9.391, 17.982], [10.104, 5.914, 23.995], [3.101, 4.54, 25.469], [8.358, 3.249, 25.091], [6.332, 3.082, 21.146], [4.856, 8.501, 25.089], [1.8, 5.094, 19.501], [1.356, 7.03, 23.703], [4.853, 1.785, 23.698], [4.855, 7.032, 23.7], [3.102, 9.79, 25.452], [0.287, 8.608, 17.585], [4.743, 9.438, 21.485], [9.755, 8.214, 13.698], [8.456, 9.787, 17.117], [8.333, 0.563, 19.945], [6.548, 0.406, 21.812], [10.103, 7.352, 25.518], [3.105, 5.913, 23.995], [3.094, 0.365, 21.848], [1.306, 4.309, 21.407], [6.293, 5.829, 21.795], [6.713, 8.045, 18.25], [6.604, 5.916, 23.992], [6.43, 1.488, 20.018], [10.108, 2.1, 25.512], [1.549, 0.198, 19.881], [8.355, 8.504, 25.09], [2.017, 2.313, 16.351], [8.36, 4.508, 23.512], [1.359, 1.784, 23.693], [1.35, 9.756, 23.505], [6.368, 0.437, 18.074], [6.607, 9.796, 25.461], [4.887, 5.429, 19.613], [4.86, 9.757, 23.506], [10.109, 4.542, 25.469], [2.944, 6.832, 20.022], [3.105, 2.096, 25.518], [10.424, 5.688, 21.74], [2.233, 9.305, 15.703], [4.85, 4.506, 23.512], [4.854, 3.249, 25.093], [0.041, 2.795, 21.087], [6.605, 4.543, 25.463], [4.892, 4.37, 21.453], [6.524, 7.012, 20.094], [8.193, 9.575, 21.407], [7.713, 9.429, 14.662], [8.353, 7.033, 23.701], [10.107, 0.665, 23.985], [6.605, 2.102, 25.514], [1.355, 8.5, 25.09], [6.605, 0.667, 23.986], [3.107, 7.35, 25.521], [10.104, 9.794, 25.46], [8.356, 1.784, 23.698], [1.188, 7.824, 20.226], [4.396, 1.383, 15.229], [1.357, 3.249, 25.091], [1.355, 4.505, 23.51], [8.275, 1.044, 13.112], [0.015, 10.337, 12.519], [3.154, 8.246, 21.672], [2.897, 0.851, 15.713], [8.455, 6.933, 11.229], [2.772, 7.459, 17.865], [9.936, 6.382, 19.563], [1.774, 3.841, 17.639], [9.204, 10.114, 13.889], [7.794, 1.722, 15.905], [3.152, 3.07, 21.369], [4.653, 8.103, 19.7], [5.418, 8.795, 16.181], [4.763, 2.757, 19.132], [3.455, 0.167, 17.385], [8.487, 7.882, 20.406], [7.35, 5.378, 19.049], [6.45, 8.439, 21.58], [7.311, 2.735, 18.522], [3.929, 3.6, 12.49], [1.547, 7.995, 16.641], [6.1, 4.164, 18.498], [8.114, 1.018, 17.383], [3.093, 4.758, 17.119], [8.156, 4.757, 10.887], [3.088, 5.649, 21.76], [0.708, 6.838, 15.435], [6.643, 10.394, 11.44]]}, "structure_after_r2SCAN": {"cell_angstrom": [10.5, 10.5, 31.0], "elements": "O O Si O O O O O O Si Si O Si Si Si O O O Si O O O Si O O O Si Si O O Si O O O Si O Si O O Si O O O O O Si O Si O Si Si O O Si Si Si O O O O O Si O O O O Si Si O O O O Hf Hf O Hf O O Hf O Hf O O Hf Hf O Hf O Hf O O O O O O Hf O O O O O Hf O Hf O O Hf Hf O O Hf O O O O O O O O O Hf O O O O Hf O O Hf Hf Hf O O Hf O Hf Hf O O O O O Hf O O O O Mo Pb O Pb Mo Mo O O O O O O O O O O O Mo Mo Mo O O O O O", "tags": "1000010001111101010001000001111010010001110111011001110010010001001010101112121211112221212222111111221111212121222121221211221211112222222211221111111111111111111111111111", "positions_angstrom": [[5.242, 4.118, 10.424], [2.27, 1.735, 8.669], [4.449, 5.534, 6.472], [8.019, 7.15, 5.479], [8.524, 3.012, 6.703], [0.359, 5.921, 11.162], [5.318, 6.712, 5.731], [0.569, 9.319, 8.919], [6.514, 10.289, 7.969], [2.896, 0.797, 9.862], [3.103, 7.774, 11.9], [5.828, 8.415, 9.92], [0.148, 4.716, 12.309], [1.399, 10.182, 12.423], [6.81, 8.898, 8.787], [1.056, 2.183, 18.706], [5.598, 1.404, 6.106], [8.331, 9.058, 9.413], [6.651, 0.181, 6.371], [6.735, 7.722, 7.677], [9.37, 0.597, 8.123], [5.196, 4.139, 16.566], [8.494, 4.187, 7.816], [1.124, 5.967, 8.594], [9.398, 8.479, 7.17], [2.342, 7.92, 7.448], [1.857, 1.486, 7.081], [9.019, 3.332, 10.445], [4.116, 1.629, 10.547], [3.409, 6.325, 12.614], [7.307, 1.208, 11.76], [7.057, 4.287, 8.516], [9.849, -0.175, 15.078], [2.818, 5.676, 6.377], [5.484, 4.293, 8.861], [1.561, 4.516, 13.067], [4.62, 2.615, 6.604], [8.17, 0.663, 5.934], [8.886, 5.684, 7.4], [5.941, 8.768, 11.52], [1.951, 8.662, 12.589], [6.782, 7.635, 12.236], [1.88, 10.378, 6.849], [4.38, 8.755, 11.957], [10.287, 3.355, 11.51], [1.64, 6.024, 10.126], [4.791, 5.529, 8.067], [2.934, 4.8, 12.245], [8.138, 6.57, 15.336], [1.972, 9.331, 8.083], [1.638, 6.504, 7.128], [8.243, 1.876, 10.591], [1.856, 0.528, 13.756], [9.452, 6.598, 14.402], [9.27, 1.555, 6.799], [6.573, 7.714, 6.057], [2.501, 7.372, 10.418], [0.367, 1.914, 6.522], [4.869, 4.063, 5.872], [6.123, 2.242, 12.103], [4.868, 2.918, 8.206], [9.285, 6.987, 6.517], [3.149, 9.836, 9.075], [9.581, 5.326, 13.378], [9.59, 3.572, 8.844], [6.321, 9.27, 5.584], [4.835, 2.844, 11.367], [9.541, 9.507, 8.426], [1.916, 0.453, 11.102], [3.066, 2.214, 6.284], [2.559, 4.783, 10.632], [0.346, 6.641, 6.126], [2.572, 1.187, 19.611], [9.753, 0.952, 19.548], [9.12, 1.35, 17.67], [2.508, 0.225, 23.622], [4.163, -0.193, 19.556], [7.758, 9.317, 23.144], [6.85, 8.003, 15.925], [6.007, 6.912, 25.157], [0.911, 9.031, 21.062], [-0.331, 4.201, 16.847], [9.55, 10.008, 21.325], [4.439, 8.946, 17.627], [9.508, 5.473, 23.634], [2.504, 4.099, 25.107], [7.761, 2.808, 24.73], [5.718, 2.711, 20.699], [4.259, 8.06, 24.728], [1.21, 4.755, 19.152], [0.759, 6.589, 23.341], [4.256, 1.344, 23.337], [4.258, 6.591, 23.339], [2.506, 9.349, 25.09], [-0.017, 8.575, 17.313], [4.186, 9.02, 21.134], [9.525, 7.944, 13.507], [7.949, 9.415, 16.868], [7.752, 0.195, 19.599], [5.96, 0.008, 21.455], [9.506, 6.911, 25.156], [2.508, 5.472, 23.634], [2.501, -0.056, 21.472], [0.72, 3.877, 21.044], [5.691, 5.419, 21.439], [6.127, 7.652, 17.873], [6.007, 5.475, 23.631], [5.833, 1.072, 19.648], [9.512, 1.659, 25.15], [0.936, -0.18, 19.515], [7.758, 8.063, 24.728], [1.54, 2.084, 16.133], [7.763, 4.067, 23.151], [0.762, 1.343, 23.332], [0.753, 9.315, 23.143], [5.791, 0.031, 17.737], [6.01, 9.355, 25.1], [4.247, 5.021, 19.269], [4.263, 9.316, 23.144], [9.513, 4.101, 25.108], [2.419, 6.466, 19.712], [2.508, 1.655, 25.157], [9.845, 5.265, 21.361], [1.933, 9.086, 15.362], [4.254, 4.065, 23.151], [4.257, 2.808, 24.732], [-0.588, 2.397, 20.784], [6.008, 4.102, 25.102], [4.278, 3.969, 21.09], [5.984, 6.613, 19.758], [7.616, 9.194, 21.05], [7.428, 9.192, 14.37], [7.756, 6.592, 23.339], [9.51, 0.224, 23.624], [6.008, 1.662, 25.153], [0.758, 8.059, 24.728], [6.008, 0.226, 23.625], [2.51, 6.909, 25.16], [9.507, 9.353, 25.099], [7.759, 1.343, 23.337], [0.632, 7.438, 19.843], [4.016, 1.203, 15.204], [0.761, 2.808, 24.73], [0.758, 4.064, 23.148], [8.23, 0.93, 13.064], [-0.203, 10.074, 12.313], [2.565, 7.846, 21.324], [2.481, 0.657, 15.543], [8.357, 6.713, 10.949], [2.467, 7.35, 17.604], [9.382, 6.01, 19.203], [1.168, 3.611, 17.368], [8.995, 9.844, 13.716], [7.228, 1.296, 15.568], [2.57, 2.65, 20.962], [4.161, 7.679, 19.447], [4.93, 8.543, 15.802], [4.142, 2.355, 18.706], [2.886, -0.101, 17.24], [7.926, 7.508, 20.041], [6.738, 4.962, 18.722], [5.913, 8.039, 21.27], [6.71, 2.332, 18.145], [3.93, 3.57, 12.509], [1.2, 7.87, 16.391], [5.489, 3.749, 18.156], [7.539, 0.653, 17.072], [2.397, 4.61, 16.767], [8.108, 4.538, 10.946], [2.491, 5.24, 21.421], [0.33, 6.609, 15.356], [6.613, 10.266, 11.46]]}, "run_times": ["melt and quench of 2 cells with the learned potential PET-MAD, 64 runs (172 atoms): 2,298 to 9,386 s each on 4 vCPUs (AMD EPYC, Intel Xeon).", "r²SCAN relaxation, 128 runs (172 atoms): 112 to 1,208 s each on 16 vCPUs (AMD EPYC, Intel Xeon).", "HSE06 single point, 4 runs (172 atoms): 526 to 946 s each on 16 vCPUs (AMD EPYC, Intel Xeon)."]}